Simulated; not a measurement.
{"formula": "K2InCl5·H2O", "space_group": "Pnma", "property": "relaxed structure and formation energy", "method": {"name": "r²SCAN", "program": "dft", "known_error": "On oxides and halides in our tests, it missed measured formation enthalpies by 0.07 eV per atom and volumes by 1% on average. Its competing phases and elements may have used any of our builds. Put on one zero, their energies agreed within 0.13 meV per atom in nine of ten, but about one magnetic run in fifty ended in another state."}, "notes": ["The hull is built from a list of measured and predicted phases of these elements, in the same method. Most of those were relaxed by a learned potential and then loosely by DFT, which in a few left the potential's cell as it was.", "A label such as Cl1 counts that element's sites, in the structure's order.", "Our list of phases has no other structure of this formula, so none was compared.", "The gap in r²SCAN is typically 20 to 30% too narrow, by our tests."], "values": {"formation_energy_eV_per_atom": -1.651, "energy_above_hull_meV_per_atom": 0, "cohesive_energy_eV_per_atom": 3.3, "band_gap_eV": 4.26, "gap_is_direct": true, "least_direct_gap_eV": 4.26, "density_g_per_cm3": 2.56, "volume_Å3_per_atom": 22.94, "magnetic_order": "none", "dimensions_of_bonding": 3, "is_polar": false, "nearest_neighbours_Å": {"O–H": 0.98, "H–Cl": 2.1, "In–O": 2.19, "In–Cl": 2.49, "K–Cl": 3.29}, "neighbours": {"K": "9 Cl at 3.29 to 3.85 Å [1 more Cl at 4.38 Å]", "In": "1 O at 2.19 Å and 5 Cl (1 at 2.49, 3 at 2.51 and 1 at 2.53 Å) [InOCl₅ octahedron]", "O": "2 H at 0.98 Å (107° apart) and 1 In at 2.19 Å", "H": "1 O at 0.98 Å, facing 1 Cl at 2.10 Å (O–H···Cl 171°)", "Cl1, Cl2 and Cl3": "1 In at 2.49 to 2.53 Å and 4 K at 3.31 to 3.47 Å", "Cl4": "1 H at 2.10 Å (bonded to another atom), 1 In at 2.51 Å and 3 K (1 at 3.29, 1 at 3.48 and 1 at 3.85 Å)"}, "shortest_distances_of_other_pairs_Å": {"K–O": 3.96}, "lowest_mixture_of_other_formulas": [{"formula": "K3InCl6", "space_group": "P2_1/c", "share_of_atoms": 0.606, "formation_energy_eV_per_atom": -1.958, "structure_is_from": "the Materials Project"}, {"formula": "InCl3·3H2O", "space_group": "P2_1/c", "share_of_atoms": 0.394, "formation_energy_eV_per_atom": -1.17}], "energy_above_that_mixture_meV_per_atom": -3}, "measured": ["Measured at an unlisted temperature: a = 13.905 Å, b = 9.952 Å and c = 7.185 Å (Wignacourt et al., Spectrochimica Acta Part A Molecular Spectroscopy, 1980; COD 1004070). The relaxed volume is 1.5% larger. In the measured cell, the relaxed fractional coordinates put the farthest atom 0.31 Å from its measured place.", "Measured: volume 22.60 Å³/atom (diffraction)."], "structure": {"cell": {"a": 14.017, "b": 9.55, "c": 7.54}, "sites": [["K", "8d", 0.1522, 0.002, 0.1205], ["In", "4c", 0.3906, 0.25, 0.1911], ["O", "4c", 0.0223, 0.25, 0.4655], ["H", "8d", 0.0424, 0.1677, 0.5333], ["Cl", "4c", 0.2439, 0.25, 0.3782], ["Cl", "4c", 0.2935, 0.25, 0.9108], ["Cl", "4c", 0.4939, 0.25, 0.4662], ["Cl", "8d", 0.1033, 0.4876, 0.6945]], "relaxed_in": "r²SCAN", "before_relaxation": {"source": "a measured one from the Crystallography Open Database", "space_group": "Pnma", "cell": {"a": 13.905, "b": 9.952, "c": 7.185}, "sites": [["K", "8d", 0.1472, 0.0003, 0.1426], ["In", "4c", 0.3869, 0.25, 0.1874], ["O", "4c", 0.0118, 0.25, 0.5031], ["H", "8d", 0.046, 0.184, 0.537], ["Cl", "4c", 0.2451, 0.25, 0.3945], ["Cl", "4c", 0.2828, 0.25, 0.9097], ["Cl", "4c", 0.4979, 0.25, 0.4586], ["Cl", "8d", 0.1052, 0.5006, 0.6837]]}}, "notes_on_the_results": {"notes": ["DFT reaches this structure both by itself and after a learned potential has taken the relaxation's first steps. No distortion of lower symmetry was looked for, except any that an order of spins or orbitals brings, so the crystal may be unstable against one.", "The formation energy is relative to bcc K, tetragonal In, O₂ molecules, H₂ molecules and Cl₂ molecules.", "The relaxed crystal is itself among the listed phases, one from the Materials Project, and the Materials Project or the COD lists a sample in its space group.", "No moments survive from a start with parallel spins.", "The band gap is direct, at Γ."]}, "run_times": {"relaxation_and_ground_state": ["r²SCAN single point, 3 runs (44 atoms): from 14 s (12 k-points, spin-polarised) to 16 s (36 k-points) on 16 vCPUs (AMD EPYC), summing to 46 s.", "r²SCAN relaxation, 2 runs (44 atoms): 18 s (12 k-points, 5 steps) and 27 s (8 k-points, 9 steps) on 16 vCPUs (AMD EPYC).", "r²SCAN single point with band energies, 2 runs (44 atoms, 12 k-points): 13 s (bands at 4 k-points) and 29 s (bands at 28 k-points) on 16 vCPUs (AMD EPYC).", "Together these used 35 vCPU-minutes."]}}